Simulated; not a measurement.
{"formula": "FeV3(PO4)6", "space_group": "R3", "property": "magnetic ground state among collinear orders", "method": {"name": "r²SCAN+U (U = 2.5 eV on Fe and 1 eV on V)", "program": "dft", "known_error": "On oxides and halides with a U in our tests, it told rightly whether a magnet has a net moment or is an antiferromagnet in 158 of 184, missed measured ordered moments by 0.3 μB on average, and gave an order to 10 of 11 that really have none. Its competing phases and elements may have used one too. Put on one zero, their energies agreed within 0.13 meV per atom in nine of ten, but about one magnetic run in fifty ended in another state."}, "notes": ["The moments are spins alone, and a site's is that within a sphere whose radius is about 0.4 of its atom's shortest bond.", "A label such as V2 counts that element's sites, in the structure's order.", "In our tests on oxides, the gap in r²SCAN with a U missed measured ones by 0.5 eV on average, and was about as often too wide as too narrow."], "caution": "Some of these results are doubtful; see the notes after them.", "structure": {"cell": {"a": 8.319, "c": 21.495}, "sites": [["Fe", "3a", 0, 0, 0.0007], ["V", "3a", 0, 0, 0.2222], ["V", "3a", 0, 0, 0.4995], ["V", "3a", 0, 0, 0.7186], ["P", "9b", 0.0499, 0.3868, 0.7762], ["P", "9b", 0.0594, 0.6726, 0.2771], ["O", "9b", -0.0186, 0.8115, 0.5503], ["O", "9b", 0.0638, 0.209, 0.7649], ["O", "9b", 0.07, 0.2199, 0.0554], ["O", "9b", 0.0043, 0.8246, 0.2707], ["O", "9b", 0.1419, 0.4927, 0.1194], ["O", "9b", 0.1828, 0.7419, 0.6169], ["O", "9b", 0.1561, 0.4745, 0.8365], ["O", "9b", 0.1937, 0.7334, 0.3327]], "relaxed_in": "r²SCAN+U (U = 2.5 eV on Fe and 1 eV on V)", "starting_structure": "a calculated one from the Materials Project"}, "values": {"magnetic_order": "ferromagnetic", "kind_of_order_is_decided_in_this_method": false, "net_moment_μB_per_formula_unit": 5.0, "magnetisation_T": 0.14, "site_moments_μB": {"Fe": 4.09, "V2": 0.03, "O3": 0.06, "O6": 0.06}, "list_of_orders": [{"order": "spins opposed in none of the Fe–Fe pairs at 8.32 Å and all at 8.63 Å", "energy_meV_per_magnetic_atom": -0.5}, {"order": "spins opposed in 2/3 of the Fe–Fe pairs at 8.32 Å and 1/3 at 8.63 Å", "energy_meV_per_magnetic_atom": -0.4}, {"order": "parallel spins", "energy_meV_per_magnetic_atom": 0}, {"order": "spins opposed in 2/3 of the Fe–Fe pairs at 8.32 Å and 2/3 at 8.63 Å", "energy_meV_per_magnetic_atom": 0.1}]}, "ground_state": {"method": "r²SCAN+U", "program": "dft", "energy_above_hull_meV_per_atom": 38}, "notes_on_the_results": {"notes": ["By their coarse meshes of k-points, the list's energies can be several meV off.", "The magnetic order is undecided, since the lowest states are too close to rank with confidence. One of them has opposed spins and no net moment, and the values are for another. The spins lie 8.3 Å or more apart and hardly couple, so they would be paramagnetic at all but the lowest temperatures.", "No state is clearly lower than this one, of those found from five collinear starts. The list's distances and energies, per Fe, are from rougher runs with fewer k-points, on the structure relaxed from parallel spins. With the full k-points, and relaxed only where that promised a gain, the best other state lies 0.1 meV per Fe lower. That is so slight that parallel spins are shown by convention. The gap depends on the order: in r²SCAN+U and on the same k-points, another state, with opposed spins and no net moment, has a gap that is 0.06 eV wider. The list leaves out the state without moments, which lies at +3217."]}}